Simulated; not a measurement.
{"formula": "Li4PtIrO6", "space_group": "C2", "property": "band gap", "method": {"name": "HSE06, without phonons or spin–orbit coupling", "program": "The DFT code (and the DFT code for the ground state's spin–orbit coupling)", "known_error": "In our one test on a magnet of a 4d or 5d metal HSE06's gap was about 2 eV wider than the measured one, and in 44 magnetic insulators of 3d metals it missed by 0.7 eV on average."}, "notes": ["Whether the gap is direct is judged in the zone of the magnetic cell, which is twice as large as the crystal's primitive cell and folds its bands.", "Spin–orbit coupling, which is left out, may change this gap.", "An atomic sphere holds only a third to three quarters of a 4d or 5d ion's spin.", "The remaining notes are on the crystal's structure and ground state.", "The magnetic orders were compared without spin–orbit coupling, which is strong on Ir, and can change which is lowest.", "r²SCAN can choose the wrong magnetic order, or give one to a crystal that really has none."], "caution": "Some of these results are doubtful; see the notes after them.", "values": {"band_gap_eV": 1.78, "gap_type": "direct", "least_direct_gap_eV": 1.78, "band_gap_with_spin_orbit_eV": null, "sizes_of_the_largest_moments_within_atomic_spheres_μB": {"Ir": 0.51}}, "structure": {"cell": {"a": 5.255, "b": 8.854, "c": 5.09, "beta": 110.52}, "sites": [["Li", "2a", 0, 0, 0], ["Li", "2a", 0, 0.3187, 0], ["Li", "2a", 0, 0.6686, 0], ["Li", "2b", 0, 0.1674, 0.5], ["Pt", "2b", 0, 0.497, 0.5], ["Ir", "2b", 0, 0.8308, 0.5], ["O", "4c", 0.2389, 0.6646, 0.7394], ["O", "4c", 0.2503, 0.8365, 0.2653], ["O", "4c", 0.2482, 0.4864, 0.2724]], "relaxed_in": "r²SCAN", "starting_structure": "a calculated one from the Open Quantum Materials Database"}, "ground_state": {"method": "r²SCAN", "program": "The DFT code, and the DFT code for spin–orbit coupling, in r²SCAN's locally collinear form", "energy_above_hull_meV_per_atom": 28, "band_gap_eV": 0.46, "band_gap_with_spin_orbit_eV": 0.51, "magnetic_order": "antiferromagnetic"}, "notes_on_the_results": {"notes": ["HSE06 can hold up moments and open a false gap in a compound of a 4d or 5d metal that is really a metal, as many ruthenates and molybdates are.", "HSE06 with spin–orbit coupling isn't set up here for magnets. The change that the coupling makes in r²SCAN would leave a gap of 1.81 eV, but what it does to this partly filled shell there needn't hold in HSE06.", "The remaining notes are on the crystal's structure and ground state.", "Spin–orbit coupling takes the ground state's largest spin moment from 0.47 to 0.17 μB.", "The two runs' gaps are 0.51 eV with the coupling and 0.48 eV without it. The gap with the coupling is given as it stands, so its difference from the ground state's own gap includes the change of PAW data. The spins' common axis was held where it started, and another may be lower in energy.", "With spin–orbit coupling, Ir's spin density can point many ways within each atom, and r²SCAN has no unique form for that. The run with it takes the locally collinear form, which follows the spin's direction at each point. The gap and Ir's spin can depend strongly on that choice, and on the code. The projected form, which is the DFT code's default and takes only the spin along one axis, tends to give narrower gaps, and the multicollinear form wider ones. None is known to be the most accurate."]}, "run_times": {"this_property": ["HSE06 single point with band energies (24 atoms, 32 k-points, bands at 5 k-points, spin-polarised): 44 s on 16 vCPUs (Intel Xeon)."]}}